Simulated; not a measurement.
{"formula": "WO3", "space_group": "P2_1/c", "property": "self-trapping of a carrier as a small polaron", "of": {"carrier": "electron"}, "method": {"name": "r²SCAN supercell at one k-point, searched from several distortions in PBEsol, with the carrier's self-interaction avoided by taking its energy from an orbital of the distorted, neutral cell and its forces from a run with a twentieth of it", "program": "VASP 6.6.1, with our DFT code for the permittivities", "known_error": "In 34 cases in oxides and halides, of which only three were free holes, it agreed with measurement on whether a carrier traps itself."}, "notes": ["A starting distortion around a single atom was calculated for W, and for no other element.", "The values leave out spin–orbit coupling.", "The remaining notes are on the crystal's structure and ground state.", "The gap in r²SCAN is typically 20 to 30% too narrow, by our tests."], "values": {"trapping_energy_eV": 0.0}, "structure": {"cell": {"a": 5.285, "b": 5.193, "c": 7.742, "beta": 91.37}, "sites": [["W", "4e", 0.2458, 0.2351, 0.2139], ["O", "4e", 0.0395, 0.5372, 0.2827], ["O", "4e", 0.2482, 0.1849, 0.4941], ["O", "4e", 0.4687, 0.5315, 0.7173]], "relaxed_in": "r²SCAN", "starting_structure": "a calculated one from the Materials Project"}, "ground_state": {"method": "r²SCAN", "program": "our DFT code", "energy_above_hull_meV_per_atom": 0, "magnetic_order": "none"}, "notes_on_the_results": {"notes": ["The supercell has 64 atoms, and its images lie 10.4 Å apart. In that cell, at one mean-value k-point, away from Γ, VASP relaxed two starting distortions with PBEsol, in which none bound the electron, and then the likeliest of them with r²SCAN. In r²SCAN, at that k-point, the undistorted cell's lowest empty orbital is 81% on W and 19% on O, counting only what lies within spheres about the atoms, which would miss much of it if it is s-like.", "No self-trapped electron was found. From the likeliest starting structure it spread too far to count as localised in both functionals, even when the forces that it exerts on the atoms were artificially increased. So the trapping energy is given as 0. A large polaron, wider than the cell, isn't ruled out."]}, "run_times": {"this_property": ["Our DFT code, r²SCAN single point (16 atoms, 48 k-points): 5 s on 4 vCPUs (AMD EPYC).", "Our DFT code, r²SCAN DFPT Γ-point phonons, permittivity and Born charges with their ground state (16 atoms, 72 k-points, further k-points of its own for the field's response): 84 s on 16 vCPUs (Intel Xeon).", "pydefect, finite-size charge corrections, 3 runs: 2 s each on 4 vCPUs (AMD EPYC), summing to 6 s."]}}